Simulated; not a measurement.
{"material": "TaRu on AlGaN₂(10-10)", "family": "contacts to nitride semiconductors", "design": {"semiconductor": "AlGaN2", "face": "(10-10)", "contact": "TaRu"}, "name": "TaRu on AlGaN₂(10-10)", "semiconductor": "AlGaN2", "semiconductor_face": "(10-10)", "contact": "TaRu", "contact_structure": "relaxed from COD 1523017", "contact_space_group": "P4/mmm", "spin": "none, so any magnetic order is left out", "terminating_element": null, "segregated_element": null, "method": "Periodic cells of alternating semiconductor and contact, each with two interfaces and its own orientation of the contact, which takes the strain. The learned potential PET-MAD chose each cell's endings and arrangement. Our DFT code then relaxed all but the semiconductor's middle in r²SCAN (PAW, 480 eV). A barrier joins r²SCAN's Fermi level to the bulk's HSE06 band edges through the electrostatic potential in that middle, with spin–orbit coupling in the valence edge. It is the named face's, and the interface energy is the mean of that face's and the opposite one's. The interface energy is against the bulk semiconductor and the strained contact, whose strain energy is the learned potential's, at the chemical potentials given, which are in the middle of any range that is left free, and against the pure element for any added atoms. That with no reservoir has each cell at the potentials that favour it least, of those that the two crystals allow with the difference between the two mixed elements held as given. A relaxation has settled once its forces are under 0.12 eV/Å and the next step promises under 0.03 eV, or once they are under 0.35 eV/Å and two steps have gained under 0.03 eV.", "check_against_measurements": {"summary": "This method failed its comparison with measurements on such contacts. Against published electron barriers of 13 contacts on GaN and AlN, it was 1.16 eV off (root mean square), though studies of n-type and p-type layers differ by more than that among themselves. Within one study, the difference between two contacts was 1.00 eV off, which is worse than the 0.42 eV of predicting none. AlGaN₂, BN, most compounds and interface energies are unchecked. That comparison came before the search was made to favour stoichiometric faces, and a rerun of most of its cases was still worse than predicting none. The calculated gaps of GaN and AlN are 3.15 and 5.61 eV, against a measured 3.43 (Liu et al., MRS Proceedings) and 6.02 (Physical Review B 82, 075208, 2010). So these values are this method's, and aren't known to be a real contact's.", "properties": {}}, "notes": ["with one cell, the barrier is that of the arrangement found, and another search could give a different one", "this face is nonpolar, but the ordered crystal's two sides differ, so the barrier is one side's, and is rough, as the potential's slope in the semiconductor's middle is followed in a straight line to the face", "every interface is clean and at 0 K; the search lets the outer 3 to 4 Å of each crystal mix, which for a reactive metal can take up most or all of the contact, as that may be only 11 Å thick", "the search is short and can miss the lowest arrangement, and the barriers have no image lowering or band bending", "the k-mesh is shifted to leave out the zone's centre, so states at a band's very edge aren't sampled; a negative barrier means that the Fermi level lies in the band, and its size is rough", "VASP supplied the band edges' small steps from the k-mesh to the true extrema, and the spin–orbit shift", "the two mixed elements' chemical potentials differ as the energies of formation of AlN and GaN do, or as nearly as the contact allows", "in choosing the cells, any more or less N than a stoichiometric face has was priced at whichever end of the semiconductor's range of chemical potentials favours it least", "AlGaN₂ is an ordered crystal, which stands for the alloy with equal parts"], "caution": "Some of these results are doubtful; see the notes after them.", "electron_barrier_eV": 1.55, "hole_barrier_eV": 2.64, "hse06_band_gap_eV": 4.18, "interface_energy_J_per_m2": 1.26, "interface_energy_with_no_reservoir_J_per_m2": 1.39, "values_are": "means over the cells", "cells_without_a_result": 0, "barrier_standard_error_eV": 0.27, "barrier_standard_error_is": "from the 0.27 eV by which such a contact's cells usually scatter", "chemical_potentials_against_the_elements_eV": {"Al": -2.6, "Ga": -0.65, "N": -0.65, "Ta": -0.35, "Ru": -0.35}, "cells": [{"contact_face": "(100)", "contact_strains_percent": [3.2, 0.4], "area_angstrom2": 64.1, "formula": "Al32Ga36N68Ru30Ta33", "electron_barrier_eV": 1.55, "hole_barrier_eV": 2.64, "interface_energy_J_per_m2": 1.26, "rough_electron_barrier_at_the_opposite_face_eV": 1.14, "k_mesh": [4, 4, 1], "largest_force_eV_per_angstrom": 0.09, "relaxation_settled": true, "thickest_mixed_layer_angstrom": 0.6, "contact_atoms": 63, "contact_atoms_over_3.6_angstrom_from_the_semiconductors": 40, "structure_from_the_learned_potential": {"lattice_angstrom": [[6.291, 0.0, 0.0], [0.0, 10.195, 0.0], [-3.165, -2.75, 39.459]], "species": ["Ta", "Ta", "Ta", "Ta", "Ta", "Ta", "Ru", "Ru", "Ru", "Ru", "Ru", "Ru", "Ta", "Ta", "Ta", "Ta", "Ta", "Ta", "Ga", "Ga", "Ta", "Ta", "N", "N", "N", "N", "Ga", "Ga", "N", "N", "Al", "Al", "Al", "Al", "N", "N", "N", "N", "Ga", "Ga", "N", "N", "Ga", "Ga", "Al", "N", "Al", "N", "Al", "N", "Al", "N", "Ga", "N", "Ga", "N", "Ga", "N", "Ga", "N", "Al", "N", "Al", "N", "Al", "N", "Al", "N", "Ga", "N", "Ga", "N", "Ga", "N", "Ga", "N", "Al", "N", "Al", "N", "Al", "N", "Al", "N", "Ga", "N", "Ga", "N", "Ga", "N", "Ga", "N", "Al", "N", "Al", "N", "Al", "N", "Al", "N", "Ga", "N", "Ga", "N", "Ga", "N", "Ga", "N", "Al", "N", "Al", "N", "Al", "N", "Al", "N", "Ga", "N", "Ga", "N", "Ga", "N", "Ga", "N", "Al", "Al", "Al", "Al", "N", "N", "N", "N", "Ga", "N", "N", "N", "Ga", "N", "Ga", "Ga", "Al", "Al", "Al", "N", "N", "N", "Al", "N", "N", "N", "N", "N", "Ga", "Ga", "Ga", "Ga", "Ta", "Ru", "Ru", "Ru", "Ru", "Ru", "Ru", "Ta", "Ta", "Ta", "Ta", "Ta", "Ta", "Ru", "Ru", "Ru", "Ru", "Ru", "Ru", "Ta", "Ta", "Ta", "Ta", "Ta", "Ta", "Ru", "Ru", "Ru", "Ru", "Ru", "Ru", "Ta", "Ta", "Ta", "Ta", "Ta", "Ta", "Ru", "Ru", "Ru", "Ru", "Ru", "Ru"], "cartesian_positions_angstrom": [[0.002, 2.57, -15.535], [3.147, 2.566, -15.42], [0.008, 9.309, -15.425], [3.154, 9.303, -15.422], [0.008, 6.134, -15.328], [3.153, 6.12, -15.322], [1.58, 0.521, -13.954], [4.72, 0.52, -13.954], [4.724, 7.727, -13.851], [1.58, 7.727, -13.85], [1.567, 4.734, -13.838], [4.733, 4.735, -13.838], [6.294, 2.696, -12.966], [3.148, 2.852, -12.786], [3.149, 9.278, -12.088], [6.294, 9.307, -12.073], [6.289, 6.101, -11.976], [3.146, 6.051, -11.953], [1.615, 1.273, -11.467], [4.677, 1.275, -11.465], [4.913, 3.77, -10.727], [1.385, 3.77, -10.728], [4.738, 9.83, -10.577], [1.565, 9.828, -10.578], [1.628, 5.722, -10.382], [4.664, 5.723, -10.383], [1.585, 7.748, -10.36], [4.725, 7.749, -10.359], [4.717, 3.322, -8.727], [1.575, 3.321, -8.727], [4.723, 10.054, -8.674], [1.573, 10.053, -8.675], [4.709, 5.243, -8.483], [1.581, 5.241, -8.483], [1.574, 8.182, -8.494], [4.717, 8.182, -8.493], [3.147, 0.572, -7.846], [0.002, 0.573, -7.839], [3.146, 2.553, -7.838], [0.001, 2.552, -7.821], [-0.0, 5.692, -7.637], [3.145, 5.692, -7.624], [6.291, 7.624, -7.603], [3.145, 7.626, -7.6], [3.146, 0.04, -5.912], [3.145, 8.348, -5.86], [3.146, 5.063, -5.843], [3.145, 3.175, -5.973], [0.001, 0.037, -5.91], [-0.0, 8.345, -5.861], [0.0, 5.068, -5.849], [-0.0, 3.178, -5.969], [1.573, 7.647, -4.994], [1.573, 5.681, -4.994], [1.573, 2.55, -4.994], [1.573, 0.584, -4.994], [4.718, 7.647, -4.994], [4.718, 5.681, -4.994], [4.718, 2.55, -4.994], [4.718, 0.584, -4.994], [4.718, 0.012, -3.178], [4.718, 8.314, -3.178], [4.718, 5.109, -3.178], [4.718, 3.217, -3.178], [1.573, 0.012, -3.178], [1.573, 8.314, -3.178], [1.573, 5.109, -3.178], [1.573, 3.217, -3.178], [3.145, 7.647, -2.27], [3.145, 5.681, -2.27], [3.145, 2.55, -2.27], [3.145, 0.584, -2.27], [0.0, 7.647, -2.27], [0.0, 5.681, -2.27], [0.0, 2.55, -2.27], [0.0, 0.584, -2.27], [0.0, 0.012, -0.454], [0.0, 8.314, -0.454], [0.0, 5.109, -0.454], [0.0, 3.217, -0.454], [3.145, 0.012, -0.454], [3.145, 8.314, -0.454], [3.145, 5.109, -0.454], [3.145, 3.217, -0.454], [4.718, 7.647, 0.454], [4.718, 5.681, 0.454], [4.718, 2.55, 0.454], [4.718, 0.584, 0.454], [1.573, 7.647, 0.454], [1.573, 5.681, 0.454], [1.573, 2.55, 0.454], [1.573, 0.584, 0.454], [1.573, 0.012, 2.27], [1.573, 8.314, 2.27], [1.573, 5.109, 2.27], [1.573, 3.217, 2.27], [4.718, 0.012, 2.27], [4.718, 8.314, 2.27], [4.718, 5.109, 2.27], [4.718, 3.217, 2.27], [0.0, 7.647, 3.178], [0.0, 5.681, 3.178], [0.0, 2.55, 3.178], [0.0, 0.584, 3.178], [3.145, 7.647, 3.178], [3.145, 5.681, 3.178], [3.145, 2.55, 3.178], [3.145, 0.584, 3.178], [3.145, 0.012, 4.994], [3.145, 8.314, 4.994], [3.145, 5.109, 4.994], [3.145, 3.217, 4.994], [0.0, 0.012, 4.994], [0.0, 8.314, 4.994], [0.0, 5.109, 4.994], [0.0, 3.217, 4.994], [1.576, 7.658, 5.902], [1.572, 5.694, 5.899], [1.557, 2.538, 5.872], [1.565, 0.579, 5.914], [4.716, 7.658, 5.902], [4.718, 5.693, 5.899], [4.734, 2.538, 5.872], [4.725, 0.579, 5.914], [1.55, 5.124, 7.693], [4.742, 5.125, 7.694], [1.573, 10.198, 7.73], [4.72, 10.198, 7.73], [4.789, 3.236, 7.696], [1.502, 3.236, 7.696], [1.59, 8.301, 7.754], [4.702, 8.301, 7.754], [3.145, 2.696, 8.398], [3.145, 0.719, 8.521], [0.0, 5.672, 8.62], [3.145, 5.612, 8.623], [0.001, 7.634, 8.642], [6.291, 0.522, 8.696], [6.291, 2.475, 8.683], [3.146, 7.606, 8.661], [3.147, 1.121, 10.3], [6.292, 4.986, 10.382], [3.146, 4.976, 10.416], [3.146, 3.015, 10.477], [0.001, 3.115, 10.505], [0.002, 8.178, 10.484], [0.002, 10.1, 10.537], [3.148, 8.1, 10.536], [1.566, 5.442, 11.286], [4.726, 5.442, 11.285], [4.61, 0.488, 11.305], [1.682, 0.491, 11.306], [1.446, 7.344, 11.498], [4.851, 7.344, 11.5], [1.499, 2.863, 11.716], [4.794, 2.868, 11.717], [3.147, 9.34, 12.026], [1.571, 5.0, 13.408], [4.722, 5.002, 13.408], [1.591, 0.975, 13.449], [4.7, 0.98, 13.452], [1.599, 8.077, 13.873], [4.69, 8.077, 13.874], [3.142, 3.069, 14.418], [-0.004, 3.078, 14.431], [6.289, 6.362, 15.062], [3.144, 6.368, 15.068], [6.287, 9.798, 14.922], [3.141, 9.818, 15.041], [1.558, 1.391, 16.441], [4.722, 1.39, 16.442], [1.561, 4.442, 16.309], [4.716, 4.441, 16.308], [4.727, 8.431, 16.757], [1.555, 8.431, 16.756], [-0.007, 6.529, 17.91], [-0.005, 3.055, 17.813], [-0.006, 10.014, 18.113], [3.138, 6.537, 17.913], [3.14, 3.048, 17.809], [3.14, 10.007, 18.135], [1.555, 8.564, 19.675], [1.563, 4.631, 19.337], [1.562, 1.52, 19.566], [4.72, 8.565, 19.676], [4.707, 4.631, 19.336], [4.716, 1.52, 19.567], [-0.01, 6.616, 20.716], [-0.008, 3.242, 20.978], [-0.005, 10.033, 21.36], [3.136, 6.62, 20.716], [3.137, 3.239, 20.976], [3.14, 10.04, 21.302], [1.557, 8.002, 22.513], [1.562, 4.934, 22.42], [1.559, 1.847, 22.595], [4.709, 8.001, 22.513], [4.708, 4.934, 22.42], [4.71, 1.846, 22.595]]}, "structure_relaxed_in_r2scan": {"lattice_angstrom": [[6.291, 0.0, 0.0], [0.0, 10.195, 0.0], [-3.151, -2.761, 39.38]], "species": ["Ta", "Ta", "Ta", "Ta", "Ta", "Ta", "Ru", "Ru", "Ru", "Ru", "Ru", "Ru", "Ta", "Ta", "Ta", "Ta", "Ta", "Ta", "Ga", "Ga", "Ta", "Ta", "N", "N", "N", "N", "Ga", "Ga", "N", "N", "Al", "Al", "Al", "Al", "N", "N", "N", "N", "Ga", "Ga", "N", "N", "Ga", "Ga", "Al", "N", "Al", "N", "Al", "N", "Al", "N", "Ga", "N", "Ga", "N", "Ga", "N", "Ga", "N", "Al", "N", "Al", "N", "Al", "N", "Al", "N", "Ga", "N", "Ga", "N", "Ga", "N", "Ga", "N", "Al", "N", "Al", "N", "Al", "N", "Al", "N", "Ga", "N", "Ga", "N", "Ga", "N", "Ga", "N", "Al", "N", "Al", "N", "Al", "N", "Al", "N", "Ga", "N", "Ga", "N", "Ga", "N", "Ga", "N", "Al", "N", "Al", "N", "Al", "N", "Al", "N", "Ga", "N", "Ga", "N", "Ga", "N", "Ga", "N", "Al", "Al", "Al", "Al", "N", "N", "N", "N", "Ga", "N", "N", "N", "Ga", "N", "Ga", "Ga", "Al", "Al", "Al", "N", "N", "N", "Al", "N", "N", "N", "N", "N", "Ga", "Ga", "Ga", "Ga", "Ta", "Ru", "Ru", "Ru", "Ru", "Ru", "Ru", "Ta", "Ta", "Ta", "Ta", "Ta", "Ta", "Ru", "Ru", "Ru", "Ru", "Ru", "Ru", "Ta", "Ta", "Ta", "Ta", "Ta", "Ta", "Ru", "Ru", "Ru", "Ru", "Ru", "Ru", "Ta", "Ta", "Ta", "Ta", "Ta", "Ta", "Ru", "Ru", "Ru", "Ru", "Ru", "Ru"], "cartesian_positions_angstrom": [[-0.002, 2.573, -15.562], [3.144, 2.561, -15.4], [0.001, 9.312, -15.448], [3.146, 9.294, -15.438], [0.0, 6.094, -15.287], [3.146, 6.07, -15.261], [1.586, 0.55, -13.938], [4.705, 0.55, -13.938], [4.721, 7.734, -13.68], [1.569, 7.734, -13.68], [1.563, 4.734, -13.741], [4.729, 4.734, -13.74], [6.291, 2.604, -12.965], [3.146, 2.795, -12.785], [3.145, 9.326, -12.119], [6.29, 9.366, -12.114], [6.291, 6.119, -11.945], [3.146, 6.059, -11.928], [1.641, 1.264, -11.429], [4.65, 1.264, -11.429], [4.955, 3.797, -10.789], [1.337, 3.797, -10.788], [4.73, 9.814, -10.544], [1.563, 9.815, -10.544], [1.637, 5.775, -10.359], [4.653, 5.775, -10.359], [1.576, 7.79, -10.377], [4.716, 7.79, -10.377], [4.73, 3.335, -8.74], [1.56, 3.335, -8.74], [4.719, 10.06, -8.662], [1.572, 10.06, -8.662], [4.71, 5.243, -8.5], [1.581, 5.243, -8.5], [1.574, 8.193, -8.471], [4.717, 8.193, -8.471], [3.146, 0.591, -7.823], [0.0, 0.584, -7.815], [3.145, 2.578, -7.871], [-0.0, 2.569, -7.839], [-0.0, 5.692, -7.63], [3.145, 5.687, -7.616], [6.291, 7.619, -7.608], [3.145, 7.619, -7.605], [3.146, 0.043, -5.926], [3.145, 8.346, -5.847], [3.145, 5.061, -5.857], [3.145, 3.173, -5.964], [0.0, 0.038, -5.922], [0.0, 8.343, -5.847], [-0.0, 5.068, -5.863], [-0.0, 3.179, -5.951], [1.573, 7.647, -4.994], [1.573, 5.681, -4.994], [1.573, 2.55, -4.994], [1.573, 0.584, -4.994], [4.718, 7.647, -4.994], [4.718, 5.681, -4.994], [4.718, 2.55, -4.994], [4.718, 0.584, -4.994], [4.718, 0.012, -3.178], [4.718, 8.314, -3.178], [4.718, 5.109, -3.178], [4.718, 3.217, -3.178], [1.573, 0.012, -3.178], [1.573, 8.314, -3.178], [1.573, 5.109, -3.178], [1.573, 3.217, -3.178], [3.145, 7.647, -2.27], [3.145, 5.681, -2.27], [3.145, 2.55, -2.27], [3.145, 0.584, -2.27], [0.0, 7.647, -2.27], [0.0, 5.681, -2.27], [0.0, 2.55, -2.27], [0.0, 0.584, -2.27], [0.0, 0.012, -0.454], [0.0, 8.314, -0.454], [0.0, 5.109, -0.454], [0.0, 3.217, -0.454], [3.145, 0.012, -0.454], [3.145, 8.314, -0.454], [3.145, 5.109, -0.454], [3.145, 3.217, -0.454], [4.718, 7.647, 0.454], [4.718, 5.681, 0.454], [4.718, 2.55, 0.454], [4.718, 0.584, 0.454], [1.573, 7.647, 0.454], [1.573, 5.681, 0.454], [1.573, 2.55, 0.454], [1.573, 0.584, 0.454], [1.573, 0.012, 2.27], [1.573, 8.314, 2.27], [1.573, 5.109, 2.27], [1.573, 3.217, 2.27], [4.718, 0.012, 2.27], [4.718, 8.314, 2.27], [4.718, 5.109, 2.27], [4.718, 3.217, 2.27], [0.0, 7.647, 3.178], [0.0, 5.681, 3.178], [0.0, 2.55, 3.178], [0.0, 0.584, 3.178], [3.145, 7.647, 3.178], [3.145, 5.681, 3.178], [3.145, 2.55, 3.178], [3.145, 0.584, 3.178], [3.145, 0.012, 4.994], [3.145, 8.314, 4.994], [3.145, 5.109, 4.994], [3.145, 3.217, 4.994], [0.0, 0.012, 4.994], [0.0, 8.314, 4.994], [0.0, 5.109, 4.994], [0.0, 3.217, 4.994], [1.576, 7.658, 5.915], [1.573, 5.695, 5.887], [1.559, 2.536, 5.886], [1.566, 0.58, 5.906], [4.714, 7.658, 5.915], [4.718, 5.695, 5.887], [4.731, 2.536, 5.886], [4.725, 0.58, 5.906], [1.55, 5.126, 7.696], [4.74, 5.126, 7.696], [1.572, 10.198, 7.746], [4.718, 10.199, 7.746], [4.785, 3.237, 7.689], [1.506, 3.237, 7.689], [1.592, 8.301, 7.746], [4.698, 8.301, 7.746], [3.145, 2.698, 8.425], [3.145, 0.723, 8.522], [-0.0, 5.677, 8.601], [3.145, 5.618, 8.607], [-0.0, 7.637, 8.658], [6.29, 0.528, 8.685], [6.29, 2.477, 8.681], [3.145, 7.605, 8.678], [3.145, 1.109, 10.324], [6.29, 5.006, 10.385], [3.145, 5.0, 10.429], [3.145, 3.022, 10.447], [-0.0, 3.132, 10.472], [-0.0, 8.18, 10.476], [-0.0, 10.096, 10.567], [3.145, 8.074, 10.537], [1.564, 5.43, 11.281], [4.726, 5.43, 11.281], [4.612, 0.499, 11.321], [1.677, 0.5, 11.321], [1.428, 7.327, 11.535], [4.862, 7.327, 11.536], [1.49, 2.905, 11.682], [4.8, 2.905, 11.682], [3.145, 9.318, 12.019], [1.572, 4.892, 13.478], [4.716, 4.893, 13.478], [1.583, 1.11, 13.446], [4.704, 1.11, 13.446], [1.592, 8.097, 13.86], [4.696, 8.097, 13.86], [3.142, 3.112, 14.567], [-0.003, 3.158, 14.576], [6.289, 6.413, 15.16], [3.143, 6.43, 15.175], [6.288, 9.864, 14.885], [3.143, 9.876, 14.993], [1.563, 1.433, 16.413], [4.722, 1.433, 16.413], [1.565, 4.507, 16.384], [4.721, 4.508, 16.385], [4.727, 8.526, 16.707], [1.557, 8.526, 16.707], [-0.003, 6.55, 17.936], [-0.003, 3.058, 17.848], [-0.003, 10.036, 18.059], [3.142, 6.552, 17.951], [3.142, 3.05, 17.841], [3.142, 10.026, 18.086], [1.558, 8.565, 19.624], [1.57, 4.609, 19.402], [1.562, 1.521, 19.541], [4.727, 8.565, 19.624], [4.714, 4.609, 19.402], [4.722, 1.521, 19.541], [-0.005, 6.577, 20.662], [-0.004, 3.206, 20.979], [-0.003, 10.002, 21.305], [3.141, 6.584, 20.665], [3.141, 3.208, 20.967], [3.143, 10.008, 21.238], [1.561, 7.992, 22.468], [1.564, 4.884, 22.484], [1.569, 1.798, 22.574], [4.72, 7.992, 22.468], [4.718, 4.884, 22.484], [4.712, 1.797, 22.574]]}}], "notes_on_the_results": {"notes": ["the search could add or remove atoms at the chemical potentials given, as if from a reservoir, and the interface energy includes what that gained; had the two crystals been their only source, with pure elements left over or the alloy's proportions shifted, the same cells would give 1.39 J/m², or less if those elements reacted in turn", "the learned potential has this contact's own cell up to 4% from r²SCAN's, so its choice of cells, and the strain energy that the interface energy rests on, are less sure"]}, "run_times": ["structure search with the learned potential PET-MAD, 2 runs (188 to 199 atoms): 734 to 1,093 s each on 16 vCPUs (AMD EPYC).", "r²SCAN relaxation in our DFT code (199 atoms): 332 s on 16 vCPUs (Intel Xeon).", "r²SCAN single point in our DFT code (199 atoms): 2,804 s on 16 vCPUs (Intel Xeon)."]}